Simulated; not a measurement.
{"formula": "Y3InO6", "space_group": "R-3", "property": "point defect", "of": {"defect": "interstitial O"}, "method": {"name": "HSE06 supercell at one k-point, with the atoms held where r²SCAN left them after a search in PBEsol, and corrected for its size", "program": "VASP 6.6.1, with our DFT code for the band gap and the permittivities, and pydefect 0.10.1 for the correction", "known_error": "This sort of defect wasn't checked systematically, but donors' levels deeper than 0.1 eV were 0.3 eV from measured ones on average, and anion vacancies' 0.5 eV."}, "notes": ["Charges from +2 to −2 were calculated, in a supercell of 60 atoms whose images lie 9.5 Å apart. There, at one mean-value k-point, away from Γ, VASP relaxed 20 defect structures with PBEsol, and then, with r²SCAN, the best at each charge that the defect held. A relaxation stops, often at its first step in the second functional, once it is predicted to gain under 4 meV more in the first or 8 meV in the second, and that gain is counted. One that runs out of steps may have up to 50 meV left. The size correction (after Kumagai and Oba) uses a static permittivity of 10.5 to 12.1 by axis.", "Each charge's spin was chosen at a k-point that splits degenerate levels, and in PBEsol unless another came close there, so a higher one may be the true one. Only its likeliest places were calculated, so a lower one may have been missed. Only the nearest neighbours are listed, so longer bonds may be left out.", "The remaining notes are on the crystal's structure and ground state.", "The gap in r²SCAN is typically 20 to 30% too narrow, by our tests."], "caution": "Some of these results are doubtful; see the notes after them.", "structure": {"cell": {"a": 9.52, "c": 11.063}, "sites": [["Y", "18f", 0.0407, 0.2665, 0.2065], ["In", "3a", 0, 0, 0], ["In", "3b", 0, 0, 0.5], ["O", "18f", 0.0267, 0.2136, 0.4028], ["O", "18f", 0.028, 0.1872, 0.8752]], "relaxed_in": "r²SCAN", "starting_structure": "a calculated one from the Alexandria database"}, "values": {"host_band_gap_eV": 5.2, "stable_charges": [2, 1, 0, -2], "transition_levels": [{"charges": "+2/+1", "above_valence_band_eV": 0.31, "below_conduction_band_eV": 4.89}, {"charges": "+1/0", "above_valence_band_eV": 0.53, "below_conduction_band_eV": 4.67}, {"charges": "0/-2", "above_valence_band_eV": 2.52, "below_conduction_band_eV": 2.68}]}, "ground_state": {"method": "r²SCAN", "program": "our DFT code", "energy_above_hull_meV_per_atom": 9, "magnetic_order": "none"}, "notes_on_the_results": {"notes": ["VASP then ran HSE06 on five of the defect's structures and on the perfect cell, with the atoms held. Those are the states that were stable in r²SCAN or might become so, and the hybrid hasn't tested any other charge. The valence-band top is the perfect cell's highest level, moved by r²SCAN's step from its k-point to the true top, and the gap of 5.2 eV is HSE06's by our DFT code.", "As the Fermi level rises through the gap, the defect's charge goes from +2 to +1, then 0, then −2. (+2/+1) lies 0.31 eV above the valence-band top and 4.89 eV below the conduction-band bottom. (+1/0) lies 0.53 eV above the valence-band top and 4.67 eV below the conduction-band bottom. (0/−2) lies 2.52 eV above the valence-band top and 2.68 eV below the conduction-band bottom. It takes more than one electron at once (negative U), and there the charge −1 lies 0.46 eV higher.", "Counting from the valence-band top, the study from r²SCAN's energies, in the same gap, has (+2/+1) at 0.06 eV; (+1/0) at 0.75 eV; (0/−2) at 2.38 eV.", "At a charge of −2, it has 1 In at 2.20 Å, 3 Y at 2.26 Å and 4 O at 2.60 to 2.69 Å. At a charge of 0, it has 1 O at 1.48 Å. At a charge of +1, with one unpaired electron and 74% of the atoms' spin on two O, it has 1 O at 1.41 Å. At a charge of +2, it has 2 O at 1.49 Å.", "At a charge of +1, HSE06 leaves a force of 2.5 eV/Å, net of any in the perfect cell, on an atom, so that state might gain up to some tenths of an eV by relaxing.", "The charge +1 is stable by only 0.11 eV, which is within this method's error, so it may not be stable at all. In the study in r²SCAN, the last hole at a charge of +2 is bound hardly more deeply, if at all, than one that traps itself in the perfect crystal, which gains 0.44 eV with its self-interaction avoided. So it may belong or pass to the host, and that charge may not be stable. HSE06 often makes so wide a gap too narrow, by a few tenths of an eV or, in the widest, by over 2 eV, so levels may lie further from one edge or both than is given, and one just inside the true gap may be missed.", "The remaining notes are on the crystal's structure and ground state.", "Learned potentials relaxed some other structures of this formula and put them higher, and DFT didn't calculate them, so one may still be lower."]}, "run_times": {"this_property": ["Our DFT code, r²SCAN single point (20 atoms, 32 k-points): 5 s on 4 vCPUs (AMD EPYC 9R45).", "Our DFT code, HSE06 single point with band energies (20 atoms, 3×3×3 k-mesh, bands at 2 k-points): 82 s on 16 vCPUs (AMD EPYC).", "Our DFT code, r²SCAN single point with band energies (20 atoms, 81 k-points, bands at 4 k-points): 15 s on 4 vCPUs (Intel Xeon Platinum 8259CL).", "Our DFT code, r²SCAN DFPT Γ-point phonons, permittivity and Born charges with their ground state (20 atoms, 32 k-points, further k-points of its own for the field's response): 24 s on 16 vCPUs (AMD EPYC).", "pydefect, finite-size charge corrections, 21 runs: 2 s each on 4 vCPUs, summing to 42 s.", "Its runs, timed or not, include those on the perfect crystal, and the semilocal search for the defect's structures."]}}